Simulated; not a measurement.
{"formula": "C30H30N2O16Y2", "space_group": "P-1", "property": "refractive index and optical absorption", "method": {"name": "r²SCAN+rVV10 by independent particles, moved to HSE06's gap, without excitons, local fields, phonons or spin–orbit coupling", "program": "dft", "known_error": "In our tests on 54 crystals with direct gaps over 1.2 eV, it missed the refractive index measured below the gap by 3% on average, while Abbe numbers were about a quarter too high, and absorption near the edge was often only half the measured."}, "notes": ["Coordinates of k are in the reciprocal axes of the conventional cell.", "The remaining notes are on the crystal's structure and ground state.", "The gap in r²SCAN+rVV10 is typically 20 to 30% too narrow, by our tests."], "caution": "The crystal's structure or ground state is in some doubt; see the notes after the results.", "structure": {"cell": {"a": 8.499, "b": 10.203, "c": 10.746, "alpha": 61.94, "beta": 71.1, "gamma": 83.46}, "sites": [["N", "2i", 0.1219, 0.2252, 0.2925], ["H", "2i", 0.0883, 0.91, 0.5524], ["H", "2i", 0.0337, 0.7728, 0.5118], ["H", "2i", 0.0346, 0.3321, 0.8877], ["H", "2i", 0.0565, 0.1516, 0.1632], ["H", "2i", 0.0747, 0.4141, 0.6118], ["H", "2i", 0.1279, 0.7202, 0.6521], ["H", "2i", 0.1396, 0.1626, 0.7333], ["H", "2i", 0.1657, 0.0224, 0.2833], ["H", "2i", 0.2502, 0.6211, 0.9815], ["H", "2i", 0.2301, 0.4197, 0.6612], ["H", "2i", 0.2972, 0.9706, 0.8894], ["H", "2i", 0.2733, 0.1806, 0.1208], ["H", "2i", 0.3475, 0.3397, 0.175], ["H", "2i", 0.4688, 0.739, 0.6964], ["H", "2i", 0.5188, 0.9446, 0.7448], ["Y", "2i", 0.3688, 0.5653, 0.3411], ["C", "2i", 0.0415, 0.7962, 0.5986], ["C", "2i", 0.0173, 0.4063, 0.9364], ["C", "2i", 0.0791, 0.0911, 0.85], ["C", "2i", 0.0886, 0.892, 0.0862], ["C", "2i", 0.1405, 0.5691, 0.9894], ["C", "2i", 0.1576, 0.4744, 0.9258], ["C", "2i", 0.167, 0.9841, 0.9362], ["C", "2i", 0.1826, 0.7714, 0.1749], ["C", "2i", 0.1562, 0.14, 0.2105], ["C", "2i", 0.2323, 0.3249, 0.2652], ["C", "2i", 0.3258, 0.4449, 0.8473], ["C", "2i", 0.4478, 0.7637, 0.4409], ["C", "2i", 0.4844, 0.8533, 0.6107], ["C", "2i", 0.4757, 0.8852, 0.472], ["C", "2i", 0.5099, 0.9676, 0.6382], ["O", "2i", 0.1115, 0.6887, 0.3124], ["O", "2i", 0.1821, 0.4664, 0.5789], ["O", "2i", 0.2092, 0.398, 0.3348], ["O", "2i", 0.33, 0.7507, 0.1131], ["O", "2i", 0.3398, 0.3639, 0.7833], ["O", "2i", 0.3859, 0.7954, 0.3392], ["O", "2i", 0.4529, 0.502, 0.8423], ["O", "2i", 0.4845, 0.6313, 0.517]], "relaxed_in": "r²SCAN+rVV10", "starting_structure": "a measured one from the Crystallography Open Database"}, "values": {"refractive_index_at_long_wavelengths": 1.72, "electronic_permittivity": 2.95, "refractive_index_at_589_nm": 1.76, "refractive_index_at_589_nm_by_polarisation": {"at 50° from c": 1.72, "at 12° from a": 1.76, "at 21° from b": 1.79}, "birefringence_at_long_wavelengths": 0.059, "birefringence_at_589_nm": 0.067, "abbe_number": 24, "onset_of_direct_absorption_at_1_per_μm_eV": 4.39, "onset_above_band_gap_eV": 0.0, "onset_of_direct_absorption_at_10_per_μm_eV": 4.73, "direct_absorption_at_589_nm_per_μm": 0, "efficiency_of_an_ideal_solar_cell_0.5_μm_thick_by_direct_absorption_percent": 0.0}, "ground_state": {"method": "r²SCAN+rVV10", "program": "dft", "energy_above_hull_meV_per_atom": 147, "magnetic_order": "none"}, "notes_on_the_results": {"notes": ["Every transition is moved up by 0.90 eV, which makes the least direct gap 4.39 eV, as in HSE06. That is also its band gap.", "The transition across r²SCAN+rVV10's least direct gap, at the zone-boundary point k = (0.5, −0.5, 0), is weak: its Kane energy 2|p|²/m is 0.04 eV, as a mean over polarisations. The first transition at that point whose mean Kane energy is 1 eV or more lies 0.55 eV higher.", "Some polarisation reaches 1 per μm at 4.39 eV, and at 4.65 eV all of them do, a spread of 0.26 eV. The first polarisation lies at 27° from c and the last at 54° from a, 65° apart.", "Up to 11 eV, the mean ε₂, smoothed by 0.1 eV, has peaks of 5.0 at 5.0 eV, 3.7 at 6.3 eV, 0.97 at 7.5 eV and 1.7 at 9.4 eV.", "The onsets share the error of HSE06's gap. In our tests on crystals other than halides to which it gave 4 to 6 eV, HSE06 missed 14 measured band gaps by 0.4 eV on average, nearly always too narrow, and 28 edges of absorption by as much, either way.", "The remaining notes are on the crystal's structure and ground state.", "Its volume ends 6% smaller than in the measured structure from which it began."]}, "run_times": {"this_property": ["HSE06 single point with band energies (80 atoms, 8 k-points, bands at 4 k-points): 38 s on 32 vCPUs (AMD EPYC).", "r²SCAN+rVV10 single point with independent-particle optics (80 atoms, 36 k-points, 339 bands, k·p interpolation between the k-points): 75 s on 16 vCPUs (AMD EPYC).", "r²SCAN+rVV10 single point with independent-particle optics (80 atoms, 36 k-points, 1 k-point for the optics, 121 empty bands): 70 s on 16 vCPUs (AMD EPYC).", "Together these used 59 vCPU-minutes."]}}